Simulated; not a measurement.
{"formula": "K3MnCrO8", "space_group": "R3m", "property": "orbital make-up of the electronic states", "method": {"name": "r²SCAN, with Löwdin's projections of the states", "program": "our DFT code", "known_error": "In our tests on 61 crystals, our DFT code and VASP agreed within 0.05 eV on a centre and 1 point on a share nine times in ten, but another choice of orbitals often changes a share by 10 to 60% of itself, and typically moves a centre by 0.1 eV, or by 0.3 for an early metal's d and 0.7 for a metal's p."}, "notes": ["Our DFT code projects the states on free atoms' orbitals, made orthogonal by Löwdin's method, and our own script averages over energy, so counts and shares are approximate.", "A shell's centre is the mean energy of the middle 80% of its filled states, over all its element's atoms, and its marks are the means around their 10% and 90% points. Its count includes its share of the bonds, so a formally empty shell has one too.", "What a shell has below the lowest energy that is counted, as in the 2s bands of N, O and F, is left out, so its count can be short.", "Energies are from the valence-band top, and states are counted down to −12 eV, or −17 for K 3p. A shell may have gaps between its marks, so its centre is a mean and needn't be a level. Weight in a distant band can pull a mark far out, and the centre too.", "The shares of the highest filled and the lowest empty state are means over any states that are degenerate with them. Those within 0.3 eV can differ, since a flatter band nearby can outweigh that state.", "The rest of the states lies in shells that aren't named, such as most elements' outer s, or in no orbital, as between the atoms. Most metals' empty p shells aren't projected on, so their neighbours' counts and shares take in part of that weight."], "values": {"filled_shells": {"K 3p": {"electrons_per_atom": 6.0, "centre_eV": -11.33, "lower_mark_eV": -11.5, "upper_mark_eV": -11.1}, "Mn 3d": {"electrons_per_atom": 4.7, "centre_eV": -5.49, "lower_mark_eV": -5.7, "upper_mark_eV": -5.3}, "Cr 3d": {"electrons_per_atom": 3.9, "centre_eV": -3.24, "lower_mark_eV": -3.6, "upper_mark_eV": -2.9}, "O 2p": {"electrons_per_atom": 4.7, "centre_eV": -2.42, "lower_mark_eV": -5.1, "upper_mark_eV": -0.4}}, "shares_within_0.3_eV_of_the_valence_band_top_percent": {"O 2p": 98, "the rest": 1}, "shares_within_0.3_eV_of_the_conduction_band_bottom_percent": {"O 2p": 50, "Mn 3d": 47, "the rest": 3}, "shares_of_the_highest_filled_state_percent": {"O 2p": 99, "the rest": 1}, "shares_of_the_lowest_empty_state_percent": {"O 2p": 49, "Mn 3d": 47, "Cr 3d": 1, "the rest": 4}}, "structure": {"cell": {"a": 5.755, "c": 21.16}, "sites": [["K", "3a", 0, 0, 0], ["K", "3a", 0, 0, 0.1935], ["K", "3a", 0, 0, 0.4054], ["Mn", "3a", 0, 0, 0.6066], ["Cr", "3a", 0, 0, 0.7921], ["O", "3a", 0, 0, 0.5316], ["O", "3a", 0, 0, 0.8696], ["O", "9b", 0.1547, 0.8453, 0.7653], ["O", "9b", 0.1821, 0.8179, 0.2984]], "relaxed_in": "r²SCAN", "starting_structure": "a calculated one from the Materials Project"}, "ground_state": {"method": "r²SCAN", "program": "our DFT code", "energy_above_hull_meV_per_atom": 8, "magnetic_order": "none"}, "notes_on_the_results": {"notes": ["The highest energy at which K 3p holds most of the states is −11.09 eV, and the next band begins 5.30 eV above that.", "The remaining notes are on the crystal's structure and ground state.", "At its size, the gap in r²SCAN is typically 20 to 40% too narrow, by our tests, and can be under half the real one."]}, "run_times": {"this_property": ["Our DFT code, r²SCAN single point with density of states (13 atoms, 5×5×5 k-mesh, 12×12×12 k-mesh for the density of states): 29 s on 16 vCPUs (AMD EPYC)."]}}